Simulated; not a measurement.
{"material": "amorphous SiO₂/largely crystalline HfO₂ with an oxide layer of 50% Nd and 50% Sc, at 3.6×10¹⁴ cations/cm²", "family": "thinner and thicker dipole layers between amorphous silica and largely crystalline hafnia", "design": {"dopant": "Sc", "codopant": "Nd", "share": 50, "cations": 4}, "added_cations_1e14_per_cm2": {"Nd": 1.81, "Sc": 1.81}, "method": "Learned potentials made this structure. NEP89 quenched the two films, and PET-MAD relaxed them, and then, with every mass set to 25 u, melted the middle of the stack at 5000 K, held it at 3200 K for 4.5 ps, cooled it to 1400 K in 9 ps and then to 100 K, and relaxed it. r²SCAN in our DFT code at 500 eV (PAW, Γ point, dipole correction) then relaxed it for up to 12 steps, towards 0.12 eV/Å. Atoms tagged 0 stayed where the potentials put them, and those tagged 2 moved as one body. The undoped stacks' and crystalline oxides' values were calculated beforehand in our DFT code, with the same PAW files. A threshold shift is the vacuum step of a blank, which is the same stack with a layer of HfO₂, less this stack's. The learned potential is poor for open 4f shells, so it melted La in place of Nd, and only the DFT relaxation tells the two apart. There Nd is trivalent, with its 4f electrons held in the core, so their levels are left out of the gap. The blank's layer has as many cations as this one. What HSE06 adds to the blank is taken from a blank with eight. No cell was tested for whether bonds still join the silica to the hafnia.", "check_against_measurements": "At this dose the method failed its check. With La, Al and Y, mean shifts from the blank were 0.165 V off, where predicting no shift gives 0.166, though the three came out in the measured order. From the stack with no layer, which wasn't the check's zero, they were 0.05 V off. The measured values were interpolated or scaled from other doses, and the other elements and quantities are unchecked at this one. No measured shift was compared for Nd. Measured with Sc alone, in other stacks: −0.05 V for a whole film of its oxide, with fixed charge taken out (Adachi et al., ECS Transactions 11(4), 157, 2007).", "limits": "There is no silicon channel, gate metal or fixed charge, and the layer was put at the interface by hand. The potentials have no explicit long-range electrostatics. PET-MAD's energies favour large dipoles more than r²SCAN's do, so it probably exaggerates differences between layers. The slab's free faces can set its gap. The melt's height is fixed by an assumed volume for each oxide, which the added thickness mostly repeats.", "note": "This is one small glass. Its step scatters from glass to glass by 0.6 to 1.2 V, depending on the layer, so only the mean of many is a prediction. A state's shares are as our DFT code divides it among the atoms, and another division would give other shares.", "caution": "Some of these results are doubtful; see the notes after them.", "zero_of_the_shifts": "The blank only adds HfO₂ to HfO₂, which should shift nothing, yet its vacuum step lies 0.21 ± 0.05 V from that of the stack with no layer, for an unknown cause. So the zero of these shifts is unsure by about that much, and those from the blank were mostly more negative than the measured ones.", "threshold_shift_of_all_cells_V": {"mean": -0.239, "standard_error": 0.07, "cells": 127, "mean_from_the_stack_with_no_layer": -0.028}, "r2SCAN": {"vacuum_step_hafnia_less_silica_eV": -1.064, "slab_gap_eV": 4.236, "highest_filled_state_shares": {"O": 0.95, "Si": 0.0, "Hf": 0.05, "Sc": 0.0, "Nd": 0.0}, "lowest_empty_state_shares": {"O": 0.55, "Si": 0.02, "Hf": 0.3, "Sc": 0.09, "Nd": 0.04}, "threshold_shift_V": -1.252, "largest_force_left_eV_per_angstrom": 0.068, "dopants": {"Nd": {"effective_coordination_number": 5.09, "oxygen_bond_angstrom": 2.379, "share_of_its_oxygens_on_Si": 0.3, "share_of_its_oxygens_on_Hf": 0.8}, "Sc": {"effective_coordination_number": 3.46, "oxygen_bond_angstrom": 1.996, "share_of_its_oxygens_on_Si": 0.62, "share_of_its_oxygens_on_Hf": 0.5}}, "Si_O_Si_bridges": 43, "oxygens_on_one_Si": 10, "O_O_bonds": 0}, "structure_from_the_learned_potentials": {"cell_angstrom": [10.5, 10.5, 28.0], "elements": "O O Si O Si O O O O O Si Si O O O O O O O Si O O Si O O O O O Si O O O O Si O Si O Si O O Si O O O Si O O O Si O Si Si Si Si Si O O O O O O O O O Si Si Si Si O Si O Si Hf O O O Hf Hf O O O O O O Hf Hf O O O O O O O O O O O O O O O Hf Hf O O Hf Hf O O Hf Hf O O O Hf O O Hf Hf Hf O Hf O O O O O Hf O O Hf Hf O Hf O O O O Hf Hf O O Hf Hf Sc O Sc O Nd O Nd O O O", "tags": "0001001101111000001110110011010100000101011001001011111111001111100000001122122121212221211112212222221121111222212211221121211222112111121211121111111111", "positions_angstrom": [[3.497, 2.172, 6.313], [4.709, 10.22, 8.64], [0.591, 2.062, 8.675], [7.384, 2.521, 9.286], [2.102, 1.363, 6.323], [1.678, 7.81, 5.215], [0.934, 2.224, 10.251], [3.195, 3.734, 10.796], [9.574, 1.588, 8.331], [8.781, 0.424, 10.445], [7.048, 4.009, 9.744], [9.433, 5.262, 11.452], [5.865, 4.054, 10.842], [1.025, 2.388, 5.658], [9.637, 4.157, 6.406], [4.038, 8.484, 5.867], [7.383, 0.137, 8.282], [5.687, 0.768, 6.473], [4.515, 4.703, 12.942], [4.433, 4.653, 11.325], [10.218, 6.192, 10.375], [10.448, 8.305, 8.948], [4.645, 1.01, 9.639], [8.408, 4.408, 10.535], [1.365, 6.654, 7.596], [8.922, 6.267, 8.026], [7.987, 7.538, 10.096], [2.303, 7.81, 9.889], [2.509, 8.99, 5.973], [3.459, 8.015, 12.902], [2.26, 10.498, 5.448], [3.247, 1.134, 10.438], [4.19, 7.248, 8.244], [8.236, 1.189, 9.15], [9.948, 6.637, 5.68], [6.011, 10.142, 7.614], [7.526, 5.428, 5.986], [3.892, 7.43, 9.824], [5.747, 3.474, 6.388], [4.651, 8.606, 10.627], [4.978, 2.168, 6.927], [8.423, 6.281, 12.342], [10.315, 4.69, 12.641], [4.911, 2.234, 8.57], [9.001, 5.64, 6.535], [6.163, 7.476, 12.283], [5.216, 6.1, 6.348], [1.629, 1.094, 7.872], [8.627, 2.898, 15.127], [0.963, 3.523, 8.035], [4.846, 8.475, 12.256], [9.379, 7.112, 9.318], [6.053, 0.795, 12.401], [2.362, 2.372, 11.022], [7.67, 7.592, 11.713], [4.188, 6.058, 10.589], [1.779, 10.118, 14.327], [2.085, 2.31, 12.614], [6.573, 4.87, 8.441], [2.074, 9.091, 7.526], [5.421, 1.952, 13.304], [5.787, 0.946, 10.793], [10.394, 10.486, 12.462], [5.345, 9.901, 12.877], [8.848, 10.444, 11.977], [6.244, 4.941, 6.834], [4.938, 7.596, 6.876], [1.471, 7.997, 8.521], [6.199, 8.6, 7.148], [1.042, 6.544, 5.997], [1.518, 5.007, 5.713], [0.704, 3.779, 6.432], [9.815, 9.37, 18.619], [8.03, 0.036, 19.108], [6.332, 6.559, 20.97], [9.832, 4.036, 20.78], [6.427, 3.886, 18.735], [8.081, 5.444, 21.262], [8.077, 9.323, 22.716], [8.28, 8.089, 18.393], [6.331, 4.034, 20.778], [3.145, 7.502, 18.042], [2.831, 6.558, 20.971], [8.366, 8.927, 12.222], [4.58, 5.444, 21.262], [1.08, 0.196, 21.248], [8.084, 6.884, 22.782], [8.178, 2.751, 18.913], [9.83, 1.315, 20.962], [0.722, 8.227, 17.774], [7.979, 5.275, 19.11], [0.832, 2.763, 18.414], [4.549, 3.395, 15.372], [4.578, 9.324, 22.72], [4.581, 6.883, 22.785], [9.744, 0.308, 17.146], [6.328, 9.287, 20.766], [4.579, 4.07, 22.731], [9.831, 6.561, 20.96], [4.579, 1.628, 22.776], [9.831, 9.29, 20.764], [6.332, 8.033, 22.352], [4.54, 6.12, 17.514], [2.769, 0.28, 17.161], [2.831, 9.284, 20.766], [7.861, 6.488, 17.221], [9.824, 4.049, 18.623], [9.72, 5.637, 17.32], [6.575, 10.342, 16.934], [1.08, 5.444, 21.261], [9.831, 8.031, 22.347], [1.082, 4.07, 22.733], [1.08, 1.627, 22.778], [9.637, 2.054, 14.226], [2.831, 8.033, 22.353], [2.83, 1.311, 20.96], [0.983, 5.381, 19.07], [0.878, 1.252, 13.796], [9.831, 2.777, 22.36], [6.33, 2.776, 22.358], [1.644, 2.236, 15.467], [1.024, 1.346, 17.183], [8.079, 4.07, 22.734], [8.333, 6.963, 15.396], [2.829, 4.034, 20.777], [4.6, 10.039, 19.046], [1.057, 10.483, 19.112], [4.579, 0.195, 21.246], [1.076, 6.883, 22.782], [6.33, 1.311, 20.964], [7.864, 1.408, 17.434], [1.229, 6.3, 17.335], [8.08, 1.628, 22.78], [2.743, 9.364, 18.601], [5.906, 2.22, 17.799], [5.932, 7.599, 17.506], [9.271, 2.951, 16.647], [1.079, 9.322, 22.718], [9.671, 6.033, 14.254], [8.08, 0.198, 21.247], [6.335, 5.074, 17.018], [2.974, 5.419, 16.536], [6.428, 9.236, 18.563], [2.83, 2.777, 22.356], [1.536, 8.74, 12.993], [0.759, 5.56, 15.368], [5.968, 3.684, 14.109], [7.659, 0.814, 12.676], [2.555, 4.316, 14.495], [0.236, 7.495, 13.512], [4.775, 1.192, 15.99], [7.236, 2.074, 15.461], [4.734, 5.101, 19.135], [8.105, 4.28, 14.458]]}, "structure_after_r2SCAN": {"cell_angstrom": [10.5, 10.5, 28.0], "elements": "O O Si O Si O O O O O Si Si O O O O O O O Si O O Si O O O O O Si O O O O Si O Si O Si O O Si O O O Si O O O Si O Si Si Si Si Si O O O O O O O O O Si Si Si Si O Si O Si Hf O O O Hf Hf O O O O O O Hf Hf O O O O O O O O O O O O O O O Hf Hf O O Hf Hf O O Hf Hf O O O Hf O O Hf Hf Hf O Hf O O O O O Hf O O Hf Hf O Hf O O O O Hf Hf O O Hf Hf Sc O Sc O Nd O Nd O O O", "tags": "0001001101111000001110110011010100000101011001001011111111001111100000001122122121212221211112212222221121111222212211221121211222112111121211121111111111", "positions_angstrom": [[3.497, 2.172, 6.313], [4.709, 10.22, 8.64], [0.591, 2.062, 8.675], [7.382, 2.517, 9.305], [2.102, 1.363, 6.323], [1.678, 7.81, 5.215], [0.937, 2.22, 10.249], [3.198, 3.719, 10.755], [9.574, 1.588, 8.331], [8.776, 0.399, 10.43], [7.042, 4.011, 9.749], [9.448, 5.255, 11.428], [5.867, 4.066, 10.859], [1.025, 2.388, 5.658], [9.637, 4.157, 6.406], [4.038, 8.484, 5.867], [7.383, 0.137, 8.282], [5.687, 0.768, 6.473], [4.439, 4.671, 12.938], [4.416, 4.642, 11.318], [10.231, 6.186, 10.354], [10.448, 8.305, 8.948], [4.647, 1.009, 9.642], [8.41, 4.422, 10.512], [1.365, 6.654, 7.596], [8.922, 6.267, 8.026], [7.995, 7.546, 10.087], [2.307, 7.816, 9.886], [2.509, 8.99, 5.973], [3.473, 8.032, 12.89], [2.26, 10.498, 5.448], [3.244, 1.116, 10.44], [4.19, 7.248, 8.244], [8.236, 1.189, 9.15], [9.948, 6.637, 5.68], [6.011, 10.142, 7.614], [7.526, 5.428, 5.986], [3.891, 7.424, 9.823], [5.747, 3.474, 6.388], [4.672, 8.592, 10.612], [4.978, 2.168, 6.927], [8.446, 6.282, 12.314], [10.335, 4.676, 12.607], [4.911, 2.234, 8.57], [9.001, 5.64, 6.535], [6.171, 7.446, 12.268], [5.216, 6.1, 6.348], [1.629, 1.094, 7.872], [8.603, 2.92, 15.057], [0.963, 3.523, 8.035], [4.866, 8.459, 12.238], [9.383, 7.113, 9.313], [6.05, 0.786, 12.41], [2.368, 2.364, 11.013], [7.678, 7.588, 11.702], [4.174, 6.052, 10.591], [1.738, 10.127, 14.32], [2.092, 2.307, 12.606], [6.573, 4.87, 8.441], [2.074, 9.091, 7.526], [5.385, 1.913, 13.328], [5.781, 0.952, 10.801], [10.394, 10.483, 12.423], [5.384, 9.87, 12.86], [8.838, 10.438, 11.965], [6.244, 4.941, 6.834], [4.938, 7.596, 6.876], [1.471, 7.997, 8.521], [6.199, 8.6, 7.148], [1.042, 6.544, 5.997], [1.518, 5.007, 5.713], [0.704, 3.779, 6.432], [9.789, 9.401, 18.53], [7.997, 0.074, 19.021], [6.295, 6.595, 20.881], [9.795, 4.072, 20.692], [6.393, 3.94, 18.652], [8.045, 5.48, 21.174], [8.04, 9.359, 22.627], [8.255, 8.136, 18.288], [6.295, 4.071, 20.69], [3.112, 7.523, 17.963], [2.794, 6.595, 20.883], [8.361, 8.923, 12.225], [4.544, 5.481, 21.173], [1.043, 0.232, 21.159], [8.048, 6.92, 22.694], [8.147, 2.801, 18.831], [9.794, 1.352, 20.873], [0.698, 8.261, 17.689], [7.945, 5.324, 19.017], [0.811, 2.803, 18.34], [4.5, 3.389, 15.371], [4.542, 9.36, 22.631], [4.544, 6.92, 22.696], [9.717, 0.344, 17.071], [6.292, 9.323, 20.678], [4.542, 4.106, 22.642], [9.794, 6.598, 20.872], [4.542, 1.664, 22.688], [9.795, 9.326, 20.676], [6.295, 8.07, 22.264], [4.528, 6.164, 17.408], [2.775, 0.333, 17.092], [2.794, 9.321, 20.677], [7.838, 6.527, 17.13], [9.799, 4.09, 18.533], [9.698, 5.665, 17.232], [6.527, 10.389, 16.856], [1.043, 5.48, 21.172], [9.795, 8.068, 22.258], [1.045, 4.106, 22.644], [1.044, 1.664, 22.69], [9.602, 2.056, 14.162], [2.794, 8.069, 22.264], [2.793, 1.347, 20.872], [0.962, 5.424, 18.976], [0.85, 1.253, 13.757], [9.794, 2.814, 22.271], [6.294, 2.813, 22.27], [1.6, 2.264, 15.408], [0.999, 1.37, 17.139], [8.043, 4.106, 22.646], [8.343, 7.012, 15.322], [2.792, 4.071, 20.688], [4.567, 10.056, 18.958], [1.032, 10.522, 19.016], [4.542, 0.231, 21.158], [1.039, 6.919, 22.694], [6.294, 1.348, 20.875], [7.839, 1.447, 17.373], [1.228, 6.337, 17.249], [8.044, 1.664, 22.692], [2.719, 9.388, 18.524], [5.874, 2.25, 17.765], [5.915, 7.638, 17.417], [9.25, 2.976, 16.573], [1.043, 9.359, 22.63], [9.674, 6.037, 14.215], [8.044, 0.234, 21.158], [6.311, 5.104, 16.915], [2.975, 5.483, 16.411], [6.402, 9.27, 18.477], [2.794, 2.813, 22.268], [1.542, 8.744, 12.98], [0.756, 5.545, 15.308], [5.931, 3.662, 14.125], [7.658, 0.818, 12.664], [2.53, 4.254, 14.491], [0.241, 7.497, 13.46], [4.746, 1.226, 16.027], [7.196, 2.13, 15.406], [4.705, 5.163, 19.039], [8.087, 4.305, 14.393]]}, "notes_on_the_results": {"known_limit": "Where our DFT code holds a lanthanide's 4f shell in the core, it uses pslibrary's PAW files with an added f projector. That projector was set by agreement with VASP, so a repeat in VASP isn't wholly independent. "}, "run_times": ["melt and quench of 2 cells with the learned potential PET-MAD, 64 runs (154 atoms): 2,997 to 4,966 s each on 4 vCPUs (AMD EPYC, Intel Xeon).", "r²SCAN relaxation in our DFT code, 128 runs (154 atoms): 98 to 805 s each on 16 vCPUs (AMD EPYC, Intel Xeon).", "HSE06 single point in our DFT code, 4 runs (154 atoms): 372 to 585 s each on 16 vCPUs (AMD EPYC)."]}